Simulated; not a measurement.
{"formula": "Ta5Mo4Fe", "space_group": "P4/mmm", "property": "orbital make-up of the electronic states", "method": {"name": "r²SCAN, with Löwdin's projections of the states", "program": "our DFT code", "known_error": "In our tests on 61 crystals, our DFT code and VASP agreed within 0.05 eV on a centre and 1 point on a share nine times in ten, but another choice of orbitals often changes a share by 10 to 60% of itself, and typically moves a centre by 0.1 eV, or by 0.3 for an early metal's d and 0.7 for a metal's p."}, "notes": ["Our DFT code projects the states on free atoms' orbitals, made orthogonal by Löwdin's method, and our own script averages over energy, so counts and shares are approximate.", "A shell's centre is the mean energy of the middle 80% of its filled states, over all its element's atoms, and its marks are the means around their 10% and 90% points. Its count includes its share of the bonds, so a formally empty shell has one too.", "Energies are from the Fermi level, and states are counted down to −12 eV, or −17 for Ta 5d and Mo 4d. A shell may have gaps between its marks, so its centre is a mean and needn't be a level. Weight in a distant band can pull a mark far out, and the centre too.", "Densities of states are of both spins, and are converged to about 5%, except beside narrow peaks and in dips. Those at the Fermi level are averaged over about 0.1 eV, so beside a steep edge they take in its tail.", "The rest of the states lies in shells that aren't named, such as most elements' outer s, or in no orbital, as between the atoms. Most metals' empty p shells aren't projected on, so their neighbours' counts and shares take in part of that weight.", "These states are calculated without spin–orbit coupling, which would split Ta 5d.", "The remaining notes are on the crystal's structure and ground state.", "r²SCAN puts the magnetic metals Cr, Fe and Co too low in energy beside many of their compounds, so one that has been made can seem unstable, most of all where that element is among its competing phases.", "r²SCAN can give a metal moments that are too large, or that the real one lacks, and can choose the wrong order."], "caution": "The crystal's structure or ground state is in some doubt; see the notes after the results.", "structure": {"cell": {"a": 3.199, "c": 15.869}, "sites": [["Ta", "1a", 0, 0, 0], ["Ta", "2g", 0, 0, 0.2039], ["Ta", "2g", 0, 0, 0.4051], ["Mo", "2h", 0.5, 0.5, 0.1016], ["Mo", "2h", 0.5, 0.5, 0.3057], ["Fe", "1d", 0.5, 0.5, 0.5]], "relaxed_in": "r²SCAN", "starting_structure": "a calculated one from the Alexandria database"}, "values": {"filled_shells": {"Ta 5d": {"electrons_per_atom": 3.9, "centre_eV": -2.24, "lower_mark_eV": -4.2, "upper_mark_eV": -0.6}, "Mo 4d": {"electrons_per_atom": 5.3, "centre_eV": -2.09, "lower_mark_eV": -4.1, "upper_mark_eV": -0.6}, "Fe 3d": {"electrons_per_atom": 6.8, "centre_eV": -2.14, "lower_mark_eV": -3.8, "upper_mark_eV": -0.7}}, "states_at_the_fermi_level_per_eV_per_atom": 0.54, "mean_states_per_eV_per_atom_in_ranges_from_the_fermi_level": {"−1.5 to 0 eV": 1.2, "−0.3 to 0 eV": 0.65, "0 to 0.3 eV": 0.59, "0 to 1.5 eV": 0.48}, "shares_at_the_fermi_level_percent": {"Mo 4d": 39, "Ta 5d": 33, "Fe 3d": 10, "the rest": 18}, "states_at_the_fermi_level_per_eV_per_atom_of_its_element": {"Ta 5d": 0.35, "Mo 4d": 0.53, "Fe 3d": 0.52}}, "ground_state": {"method": "r²SCAN", "program": "our DFT code", "energy_above_hull_meV_per_atom": 19, "magnetic_order": "antiferromagnetic", "kind_of_order_is_decided_in_this_method": false}, "notes_on_the_results": {"notes": ["Within 1.5 eV of the Fermi level the density of states, per eV and atom and averaged over about 0.1 eV, is highest (1.63) at −0.85 eV. It stays above half of that from −2.83 to −0.28 eV, which reaches beyond those 1.5 eV. Within 1.5 eV of the Fermi level it is lowest (0.26) at +1.00 eV.", "The remaining notes are on the crystal's structure and ground state.", "The magnetic order is undecided, since the lowest states are too close to rank with confidence."]}, "run_times": {"this_property": ["Our DFT code, r²SCAN single point with density of states (20 atoms, 363 k-points, 1,323-point k-mesh for the density of states, spin-polarised): 1.7 min on 16 vCPUs (AMD EPYC)."]}}